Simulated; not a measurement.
{"formula": "Cs2PbZn2Se4", "space_group": "C2/m", "property": "relaxed structure and formation energy", "method": {"name": "r²SCAN+rVV10", "program": "dft"}, "notes": ["A learned potential took the relaxation's first steps, and DFT finished it. No distortion of lower symmetry was looked for, except any that an order of spins or orbitals brings, so the crystal may be unstable against one.", "The values with spin–orbit coupling rest on a further run, with no atom moved. All the others leave it out. In our tests on four compounds of Pb, formation energies lay 0.12 eV per atom below measured enthalpies on average without the coupling, and 0.03 below with it.", "The hull is built from a list of measured and predicted phases of these elements, in the same method. Most of those were relaxed by a learned potential and then loosely by DFT, which in a few left the potential's cell as it was.", "Without spin–orbit coupling, which lowers free atoms of Tl, Pb, Bi and Po, the cohesive energy is too high.", "A label such as Se1 counts that element's sites, in the structure's order.", "The formation energy is relative to bcc Cs, fcc Pb, hcp Zn and trigonal Se.", "Our list of phases has no other structure of this formula, so none was compared.", "Without spin–orbit coupling, the gap in r²SCAN+rVV10 of a compound of Pb, Bi or Po can be far wider than the real one, as it is in PbTe and Bi₂Te₃.", "With spin–orbit coupling a gap in r²SCAN+rVV10 is usually too narrow, so it needn't be nearer the real one than the gap without."], "values": {"formation_energy_eV_per_atom": -1.034, "energy_above_hull_meV_per_atom": 18, "cohesive_energy_eV_per_atom": 3.13, "band_gap_eV": 1.67, "gap_is_direct": false, "least_direct_gap_eV": 1.91, "density_g_per_cm3": 5.63, "volume_Å3_per_atom": 30.13, "magnetic_order": "none", "formation_energy_with_spin_orbit_eV_per_atom": -1.008, "band_gap_with_spin_orbit_eV": 1.47, "least_direct_gap_with_spin_orbit_eV": 1.72, "dimensions_of_bonding": 3, "is_polar": false, "nearest_neighbours_Å": {"Zn–Se": 2.39, "Pb–Se": 3.05, "Cs–Se": 3.59}, "neighbours": {"Cs": "7 Se at 3.59 to 3.78 Å", "Pb": "6 Se (4 at 3.05 and 2 at 3.15 Å) [PbSe₆ octahedron, angles 84 to 96°]", "Zn": "4 Se (1 at 2.39 and 3 at 2.55 Å) [ZnSe₄ tetrahedron, angles 102 to 114°]", "Se1": "3 Zn at 2.55 Å, 1 Pb at 3.15 Å and 3 Cs (2 at 3.70 and 1 at 3.78 Å)", "Se2": "1 Zn at 2.39 Å, 2 Pb at 3.05 Å and 4 Cs (2 at 3.59 and 2 at 3.63 Å)"}, "shortest_distances_of_other_pairs_Å": {"Zn–Zn": 3.22, "Pb–Zn": 3.58}, "lowest_mixture_of_other_formulas": [{"formula": "Cs2Zn3Se4", "space_group": "Ibam", "share_of_atoms": 0.5, "formation_energy_eV_per_atom": -1.108, "structure_is_by_analogy": true}, {"formula": "Cs2ZnSe2", "space_group": "Ibam", "share_of_atoms": 0.278, "formation_energy_eV_per_atom": -1.257, "structure_is_by_analogy": true}, {"formula": "PbSe", "space_group": "Fm-3m", "share_of_atoms": 0.222, "formation_energy_eV_per_atom": -0.669, "structure_is_from": "the Materials Project"}], "energy_above_that_mixture_meV_per_atom": 18}, "structure": {"cell": {"a": 16.297, "b": 4.223, "c": 8.365, "beta": 109.58}, "sites": [["Cs", "4i", 0.1312, 0, 0.5367], ["Pb", "2a", 0, 0, 0], ["Zn", "4i", 0.3283, 0, 0.0289], ["Se", "4i", 0.2049, 0, 0.1532], ["Se", "4i", 0.4707, 0, 0.2378]], "relaxed_in": "r²SCAN+rVV10", "before_relaxation": {"source": "a calculated one from the Alexandria database", "space_group": "C2/m", "cell": {"a": 16.602, "b": 4.308, "c": 8.516, "beta": 109.73}, "sites": [["Cs", "4i", 0.13, 0, 0.5402], ["Pb", "2a", 0, 0, 0], ["Zn", "4i", 0.3284, 0, 0.0288], ["Se", "4i", 0.2049, 0, 0.1514], ["Se", "4i", 0.471, 0, 0.2356]]}}, "notes_on_the_results": {"notes": ["Through its 6 Se, Pb shares edges with 2 Pb and 4 Zn, and corners with 2 Zn. Through its 4 Se, Zn shares edges with 2 Pb and 2 Zn, and corners with 1 Pb and 2 Zn (Zn–Se–Zn 112°). That count leaves out Cs.", "No moments survive from a start with parallel spins.", "The band gap is indirect, from a point near k = (1, 0.19, −0.5) to the zone-boundary point k = (0, 0, 0.5). The least direct gap lies at a point near k = (0, 0.12, 0.47). Here k is in the reciprocal axes of the conventional cell."], "on_the_method": {"known_error": "On compounds with a large volume per atom in our tests, it missed measured formation enthalpies by 0.06 eV per atom and volumes by 1.7% on average. Its competing phases and elements may have used any of our builds. Put on one zero, their energies agreed within 0.13 meV per atom in nine of ten, but about one magnetic run in fifty ended in another state."}}, "run_times": {"relaxation_and_ground_state": ["The learned potential PET-MAD, first guess at the structure, which DFT may not use (9 atoms): 10 s on 4 vCPUs (AMD EPYC).", "r²SCAN+rVV10 single point, 2 runs (9 atoms): 13 s (24 k-points) and 22 s (36 k-points, spin-polarised) on 4 vCPUs (Intel Xeon).", "r²SCAN+rVV10 single point (9 atoms, 160 k-points): 13 s on 16 vCPUs (Intel Xeon).", "r²SCAN+rVV10 relaxation (9 atoms, 36 k-points, 5 steps): 7 s on 16 vCPUs (Intel Xeon).", "r²SCAN+rVV10 single point with band energies, 2 runs (9 atoms, 36 k-points): 13 s (bands at 86 k-points) and 13 s (bands at 54 k-points) on 16 vCPUs (Intel Xeon).", "r²SCAN+rVV10 single point with band energies (9 atoms, 36 k-points, bands at 45 k-points): 34 s on 4 vCPUs (Intel Xeon).", "r²SCAN+rVV10+SOC single point with band energies, 2 runs (9 atoms, 24 k-points): 8 s (with a search for the band edges over many further k-points) and 9 s (bands at 14 k-points) on 16 vCPUs.", "Together these used 22 vCPU-minutes."]}}